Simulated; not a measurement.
{"formula": "Ba3Pt2Sn4", "space_group": "C2/m", "property": "relaxed structure and formation energy", "method": {"name": "r²SCAN", "program": "our DFT code", "known_error": "On alloys and other crystals with few anions or none in our tests, it missed measured formation enthalpies by 0.05 eV per atom and volumes by 1.5% on average. Its competing phases and elements may have used any of our builds. Put on one zero, their energies agreed within 0.13 meV per atom in nine of ten, but about one magnetic run in fifty ended in another state."}, "notes": ["A learned potential took the relaxation's first steps, and DFT finished it. No distortion of lower symmetry was looked for, except any that an order of spins or orbitals brings, so the crystal may be unstable against one.", "The values with spin–orbit coupling rest on a further run, with no atom moved. All the others leave it out. In our tests on six compounds, our DFT code and VASP differed by 0.01 eV per atom on average in the coupling's effect on the formation energy.", "The hull is built from a list of measured and predicted phases of these elements, in the same method. Most of those were relaxed by a learned potential and then loosely by DFT, which in a few left the potential's cell as it was.", "In our tests the cohesive energies of 22 transition metals missed by 0.4 eV per atom on average, and a compound carries its elements' errors in proportion.", "The states at the Fermi level are averaged over about 0.1 eV.", "A label such as Ba1 counts that element's sites, in the structure's order.", "The formation energy is relative to bcc Ba, fcc Pt and grey Sn.", "Our list of phases has no other structure of this formula, so none was compared.", "r²SCAN puts grey tin, the reference for Sn, about 0.1 eV per atom too far below white tin, the metal (against the real difference in Mehl et al., arXiv:2010.07168). So a metal's formation energy can be about 0.1 eV too high for each Sn atom, as our fit to measured intermetallics also finds, with a wide scatter. That changes its energy above the hull only where elemental Sn is a competing phase."], "structure": {"cell": {"a": 12.566, "b": 4.759, "c": 9.801, "beta": 108.27}, "sites": [["Ba", "2a", 0, 0, 0], ["Ba", "4i", 0.4005, 0, 0.3153], ["Pt", "4i", 0.3168, 0, 0.6787], ["Sn", "4i", 0.1469, 0, 0.4226], ["Sn", "4i", 0.2809, 0, 0.9292]], "relaxed_in": "r²SCAN", "before_relaxation": {"source": "a calculated one from the Alexandria database", "space_group": "C2/m", "cell": {"a": 12.463, "b": 4.843, "c": 9.806, "beta": 107.4}, "sites": [["Ba", "2a", 0, 0, 0], ["Ba", "4i", 0.3989, 0, 0.3117], ["Pt", "4i", 0.3194, 0, 0.6748], ["Sn", "4i", 0.1423, 0, 0.4238], ["Sn", "4i", 0.2803, 0, 0.9267]]}}, "values": {"formation_energy_eV_per_atom": -0.828, "energy_above_hull_meV_per_atom": 45, "cohesive_energy_eV_per_atom": 4.22, "band_gap_eV": 0.0, "states_at_fermi_level_per_eV_per_atom": 0.56, "unenhanced_sommerfeld_coefficient_mJ_per_K2_per_mol_of_atoms": 1.32, "density_g_per_cm3": 7.62, "volume_Å3_per_atom": 30.92, "magnetic_order": "none", "formation_energy_with_spin_orbit_eV_per_atom": -0.815, "band_gap_with_spin_orbit_eV": 0.0, "states_at_fermi_level_with_spin_orbit_per_eV_per_atom": 0.56, "dimensions_of_bonding": 3, "is_polar": false, "nearest_neighbours_Å": {"Pt–Sn": 2.63, "Ba–Pt": 3.53, "Ba–Sn": 3.54}, "neighbours": {"Ba1": "8 Sn (4 at 3.54, 2 at 3.80 and 2 at 3.97 Å), 4 Pt at 4.04 Å and 4 Ba at 4.38 Å", "Ba2": "4 Pt (1 at 3.53, 2 at 3.64 and 1 at 4.02 Å), 8 Sn at 3.61 to 3.78 Å and 3 Ba (1 at 3.70 and 2 at 4.38 Å)", "Pt": "4 Sn (1 at 2.63, 2 at 2.67 and 1 at 2.74 Å) and 6 Ba at 3.53 to 4.04 Å", "Sn1": "3 Pt (2 at 2.67 and 1 at 2.74 Å), 2 Sn at 3.50 Å and 6 Ba at 3.66 to 3.97 Å", "Sn2": "1 Pt at 2.63 Å, 2 Sn at 2.98 Å and 6 Ba at 3.54 to 3.80 Å"}, "lowest_mixture_of_other_formulas": [{"formula": "BaPtSn", "space_group": "P2_13", "share_of_atoms": 0.667, "formation_energy_eV_per_atom": -0.963, "structure_is_by_analogy": true}, {"formula": "BaSn2", "space_group": "P-3m1", "share_of_atoms": 0.333, "formation_energy_eV_per_atom": -0.696, "structure_is_from": "the Materials Project"}], "energy_above_that_mixture_meV_per_atom": 45}, "notes_on_the_results": {"notes": ["The relaxed crystal is itself among the listed phases, one from Alexandria.", "No moments survive from a start with parallel spins."]}, "run_times": {"relaxation_and_ground_state": ["The learned potential PET-MAD, first guess at the structure, which DFT may not use (9 atoms): 11 s on 4 vCPUs (Intel Xeon).", "Our DFT code, r²SCAN single point, 2 runs (9 atoms): 15 s (120 k-points, light settings) and 20 s (30 k-points, spin-polarised) on 4 vCPUs (AMD EPYC).", "Our DFT code, r²SCAN single point, 2 runs (9 atoms): 7 s (120 k-points, spin-polarised, light settings) and 14 s (384 k-points) on 16 vCPUs (AMD EPYC).", "Our DFT code, r²SCAN relaxation (9 atoms, 144 k-points, 7 steps): 17 s on 16 vCPUs (AMD EPYC).", "Our DFT code, r²SCAN single point with band energies (9 atoms, 192 k-points, bands at 229 k-points): 14 s on 16 vCPUs (AMD EPYC).", "Our DFT code, r²SCAN single point with density of states (9 atoms, 81 k-points, 648-point k-mesh for the density of states): 12 s on 16 vCPUs (AMD EPYC).", "Our DFT code, r²SCAN+SOC single point with density of states (9 atoms, 81 k-points, 648-point k-mesh for the density of states): 42 s on 16 vCPUs (AMD EPYC).", "Together these used 31 vCPU-minutes."]}}